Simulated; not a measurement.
{"formula": "CoSe2", "space_group": "Pa-3", "property": "electric field gradients and quadrupole couplings", "method": {"name": "r²SCAN", "program": "dft", "known_error": "In our tests on 74 crystals, none a known magnet or with a U, 83 quadrupole couplings lay typically 10% from the measured ones, but small ones can be far off, and in four salts with nearly degenerate d orbitals Fe's Mössbauer splittings were mostly 1.6 to 3 times too large."}, "notes": ["The gradients are for atoms at rest. Vzz is the tensor's principal value of largest size. A coupling is the size of eQVzz/h, for the isotope's tabulated quadrupole moment Q (Stone, IAEA, INDC(NDS)-0833, 2021).", "The gradients are those of the magnetic state, whose order, uneven filling of the orbitals or slight distortion can give a site a gradient or an asymmetry that the structure's symmetry forbids. Where it makes a site's atoms differ, the largest is given. An NQR line leaves out the hyperfine field of that order, which would split it.", "The remaining notes are on the crystal's structure and ground state.", "A real form can lie above another if it is made at high pressure or temperature. DFT can also misrank two forms, as r²SCAN puts rutile above anatase, and hcp Co above bcc.", "Without a U, r²SCAN can turn an insulating sulfide or selenide with moments into a metal, as r²SCAN did GaV₄S₈ in our tests, though most such metals had no gap in HSE06 either.", "r²SCAN can give a metal moments that are too large, or that the real one lacks, and can choose the wrong order."], "caution": "Some of these results are doubtful; see the notes after them.", "values": {"sites": {"Co": {"Vzz_1e21_V_per_m2": -2.24, "asymmetry": 0.0, "Vzz_axis": "along ⟨111⟩", "isotope": "59Co", "quadrupole_coupling_size_MHz": 22.7, "highest_NQR_line_MHz": 4.87}, "Se": {"Vzz_1e21_V_per_m2": 33.3, "asymmetry": 0.0}}}, "structure": {"cell": {"a": 5.886}, "sites": [["Co", "4a", 0, 0, 0], ["Se", "8c", 0.381, 0.381, 0.381]], "relaxed_in": "r²SCAN", "starting_structure": "a measured one from the Crystallography Open Database"}, "ground_state": {"method": "r²SCAN", "program": "dft", "energy_above_hull_meV_per_atom": 10, "magnetic_order": "ferromagnetic"}, "notes_on_the_results": {"notes": ["Among the atoms of Co, Vzz lies along 4 different directions.", "By Löwdin's projections, Co's d orbitals hold 7.84 electrons, and dxy + dx²−y² − (dxz + dyz)/2 − dz² is −0.10, with z along the axis of Vzz. These counts move charge from anions to cations, so they compare only between sites with like neighbours, and to about 0.03 electron. A positive imbalance makes Vzz more positive, but uneven p orbitals, which aren't counted, often outweigh it.", "At Se, a coarser mesh of k-points may change the gradient by up to a quarter, or by 0.04 × 10²¹ V/m² where it is small.", "The remaining notes are on the crystal's structure and ground state.", "The crystal lies 10 meV per atom above another structure of this formula, one from the Materials Project in space group Pnnm.", "The Co ions lie on a symmetry axis and, by a rough count from the net moment, may have their d level partly filled, and no run started from a Jahn–Teller distortion that alternates from ion to ion. So r²SCAN could have missed a gap that needs such a distortion, or an order of the orbitals or charges."]}, "run_times": {"this_property": ["r²SCAN single point with electric field gradients (12 atoms, 1,024 k-points, spin-polarised): 40 s on 16 vCPUs (Intel Xeon).", "r²SCAN single point with electric field gradients (12 atoms, 432 k-points, spin-polarised): 50 s on 4 vCPUs (AMD EPYC).", "r²SCAN single point (12 atoms, 432 k-points, spin-polarised): 73 s on 4 vCPUs (AMD EPYC).", "Together these used 19 vCPU-minutes."]}}